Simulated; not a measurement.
{"material": "amorphous MgO on GaN", "family": "amorphous insulators on GaN and silicon carbide", "design": {"channel": "GaN", "host": "Mg", "guest": null, "share": 0.4, "nitrogen": 0}, "what": "one cell of amorphous MgO", "formula": "Mg66O66", "method": "Quenched from the melt with the learned potential PET-MAD, which also gave the vibrations, and relaxed with its cell in r²SCAN (our DFT code). The gap with vibrations is from one snapshot, so its difference from the gap at rest is noisy. A gap is at Γ. It passes over one filled level for every 20 anions, and up to as many empty ones that are spread over fewer than ten atoms. The optical permittivity is from r²SCAN in VASP.", "check_against_measurements": {"summary": "Barriers for holes were compared with 18 photoemission values from three groups, mostly of simple oxides on GaN. A change of insulator within one group's values was 0.63 eV off, against 1.03 eV for predicting no change, but among the metal oxides alone it was hardly better than predicting no change. Barriers for electrons failed the same check (1.6 eV off, no better than no change), and oxynitrides, the interface's own dipole and the other properties are unchecked.", "properties": {"barrier for holes": {"bar": "missed, with an error in a change of 0.63 eV, where 0.5 was allowed and predicting no change gives 1.03", "least_change_taken_as_resolved": "0.65 eV"}}, "failed": {"barrier for electrons": "an error in a change of 1.63 eV, against a bar of 0.50 and 1.60 for predicting no change"}}, "known_limit": "Against 12 measured cases on GaN and SiC, ten of this method's conduction edges were within about 0.8 eV, as often high as low. MgO's was about 3 eV too low, and that of an oxide of Al and Ti 1.5 eV too high. So a change in the barrier for electrons between insulators was no better than predicting none.", "caveats": ["By our own rule, a cell is partly crystallised if its cations' strongest Bragg peak is over half a perfect crystal's. Glassy ones have 0.15 to 0.4 of it, and some lie between.", "The hybrid's gaps of these glasses can miss those of real films by about 2 eV either way. Silica's is 9.9 eV against a measured 8.9 (Afanas'ev and Stesmans, 2000), and MgO's barriers on GaN are 2.3 eV for holes and 0.1 for electrons, against a measured 1.2 and 2.8 (Supardan and colleagues, 2019)."], "quench_ps": 14.1, "partly_crystallised": false, "density_g_cm3": 2.879, "optical_permittivity_zz": 2.883, "gap_ev": {"r2scan": 3.37, "hse06": 4.313, "dielectric_dependent_pbe0": 5.95, "dielectric_dependent_pbe0_with_vibrations": 5.579}, "cations": {"Mg": {"anions_around": 4.576, "median_bond_angstrom": 2.018}}, "largest_force_left_ev_angstrom": 0.023, "structure_from_learned_potential": {"lattice_angstrom": [[11.619, 0.0, 0.0], [0.0, 11.619, 0.0], [0.0, 0.0, 11.619]], "sites_fractional": [["Mg", 0.7032, 0.1162, 0.0342], ["O", 0.7712, 0.3664, 0.3908], ["Mg", 0.2691, 0.302, 0.9794], ["O", 0.2974, 0.6958, 0.8449], ["O", 0.9809, 0.2087, 0.6171], ["O", 0.5333, 0.3341, 0.7698], ["Mg", 0.0539, 0.9525, 0.8194], ["O", 0.5856, 0.2138, 0.4603], ["O", 0.9924, 0.6583, 0.5186], ["Mg", 0.1391, 0.7076, 0.9605], ["Mg", 0.4773, 0.0973, 0.4074], ["O", 0.254, 0.4637, 0.9275], ["Mg", 0.3329, 0.8606, 0.0943], ["Mg", 0.0644, 0.9836, 0.605], ["Mg", 0.909, 0.3187, 0.7251], ["Mg", 0.1447, 0.7466, 0.4859], ["Mg", 0.6995, 0.4885, 0.2546], ["O", 0.0581, 0.0402, 0.9572], ["O", 0.5618, 0.3925, 0.2546], ["Mg", 0.1612, 0.0759, 0.0894], ["O", 0.4774, 0.6213, 0.3709], ["Mg", 0.4075, 0.2378, 0.734], ["Mg", 0.729, 0.2024, 0.3764], ["Mg", 0.1259, 0.2165, 0.6983], ["Mg", 0.4944, 0.4774, 0.1288], ["O", 0.2146, 0.1346, 0.2421], ["Mg", 0.5389, 0.3715, 0.4229], ["Mg", 0.9167, 0.994, 0.0303], ["O", 0.7112, 0.1431, 0.2129], ["O", 0.2361, 0.612, 0.391], ["O", 0.1125, 0.4024, 0.504], ["Mg", 0.4215, 0.1139, 0.0632], ["O", 0.3596, 0.5098, 0.6368], ["O", 0.0289, 0.7961, 0.8774], ["Mg", 0.3709, 0.6228, 0.5049], ["O", 0.1824, 0.7779, 0.1071], ["O", 0.2136, 0.4016, 0.2395], ["O", 0.124, 0.8364, 0.3383], ["O", 0.8125, 0.6133, 0.9603], ["Mg", 0.0402, 0.8323, 0.1885], ["Mg", 0.1967, 0.5007, 0.1048], ["Mg", 0.8012, 0.3332, 0.0254], ["Mg", 0.871, 0.7605, 0.9225], ["O", 0.565, 0.0282, 0.0416], ["Mg", 0.3763, 0.6052, 0.9797], ["Mg", 0.2756, 0.8134, 0.6911], ["Mg", 0.7409, 0.7226, 0.2048], ["Mg", 0.0792, 0.4601, 0.8833], ["O", 0.8392, 0.74, 0.7369], ["O", 0.6443, 0.2694, 0.9918], ["O", 0.0726, 0.0462, 0.4542], ["O", 0.176, 0.0484, 0.726], ["O", 0.3645, 0.1963, 0.8903], ["O", 0.3723, 0.3625, 0.4015], ["Mg", 0.2945, 0.0419, 0.8574], ["Mg", 0.2444, 0.7301, 0.2638], ["Mg", 0.6884, 0.3044, 0.8162], ["O", 0.6215, 0.601, 0.1413], ["Mg", 0.9432, 0.9659, 0.3752], ["O", 0.8422, 0.0962, 0.4381], ["O", 0.1306, 0.2485, 0.0517], ["Mg", 0.492, 0.3297, 0.9374], ["O", 0.4703, 0.1038, 0.6591], ["Mg", 0.92, 0.6738, 0.3498], ["O", 0.3358, 0.0176, 0.4535], ["Mg", 0.1176, 0.2689, 0.2149], ["Mg", 0.6649, 0.7171, 0.7217], ["Mg", 0.842, 0.7319, 0.558], ["O", 0.0552, 0.3051, 0.8215], ["Mg", 0.3532, 0.5074, 0.3093], ["Mg", 0.4164, 0.8679, 0.417], ["O", 0.3762, 0.9206, 0.7698], ["O", 0.4099, 0.2964, 0.0908], ["Mg", 0.2607, 0.5474, 0.7682], ["O", 0.6682, 0.7491, 0.5596], ["O", 0.6348, 0.8403, 0.1702], ["O", 0.8293, 0.3774, 0.8681], ["O", 0.066, 0.5617, 0.0177], ["O", 0.6002, 0.8388, 0.8196], ["O", 0.9293, 0.9864, 0.7094], ["O", 0.4673, 0.1318, 0.2399], ["O", 0.7944, 0.9152, 0.9457], ["Mg", 0.9986, 0.1995, 0.4526], ["O", 0.2993, 0.0057, 0.0234], ["Mg", 0.5349, 0.9611, 0.7146], ["Mg", 0.8116, 0.5373, 0.8012], ["Mg", 0.3105, 0.0763, 0.6054], ["Mg", 0.9232, 0.5723, 0.1078], ["O", 0.6425, 0.5694, 0.7876], ["O", 0.9682, 0.9912, 0.1943], ["O", 0.9964, 0.5375, 0.2782], ["O", 0.3791, 0.8302, 0.2539], ["O", 0.6036, 0.4779, 0.541], ["Mg", 0.3422, 0.2589, 0.2582], ["Mg", 0.6452, 0.5806, 0.9686], ["O", 0.3333, 0.7779, 0.5398], ["Mg", 0.5879, 0.993, 0.2251], ["O", 0.8676, 0.1669, 0.0338], ["O", 0.7512, 0.2477, 0.6681], ["Mg", 0.0125, 0.2027, 0.9456], ["O", 0.9063, 0.7331, 0.1732], ["O", 0.2764, 0.2437, 0.635], ["O", 0.4568, 0.7637, 0.0198], ["Mg", 0.6219, 0.8746, 0.0024], ["Mg", 0.0189, 0.7192, 0.7226], ["Mg", 0.8841, 0.1412, 0.2079], ["O", 0.3497, 0.5762, 0.1501], ["Mg", 0.7863, 0.9185, 0.7667], ["O", 0.8239, 0.4345, 0.1497], ["O", 0.0913, 0.5636, 0.746], ["Mg", 0.9018, 0.4013, 0.2946], ["O", 0.5004, 0.4951, 0.9644], ["Mg", 0.6178, 0.1603, 0.6125], ["Mg", 0.0216, 0.5086, 0.5952], ["Mg", 0.2004, 0.0075, 0.3554], ["Mg", 0.126, 0.4879, 0.3633], ["Mg", 0.503, 0.7212, 0.1961], ["Mg", 0.6253, 0.6251, 0.4526], ["O", 0.5672, 0.9535, 0.3954], ["Mg", 0.2766, 0.3777, 0.5392], ["Mg", 0.8458, 0.1037, 0.6145], ["Mg", 0.528, 0.4827, 0.6921], ["O", 0.118, 0.8269, 0.6402], ["O", 0.8694, 0.4693, 0.6518], ["Mg", 0.437, 0.7994, 0.8621], ["Mg", 0.5749, 0.2482, 0.1754], ["O", 0.9755, 0.2528, 0.2925], ["O", 0.8528, 0.8392, 0.4294], ["O", 0.6932, 0.0011, 0.6428], ["Mg", 0.701, 0.9068, 0.4835], ["O", 0.7552, 0.6226, 0.3449], ["Mg", 0.7525, 0.3987, 0.5538]]}, "structure_after_r2scan": {"lattice_angstrom": [[11.966, 0.349, 0.213], [0.349, 11.344, -0.159], [0.213, -0.159, 11.32]], "sites_fractional": [["Mg", 0.7175, 0.0941, 0.0216], ["O", 0.7912, 0.3541, 0.3869], ["Mg", 0.2821, 0.332, 0.9971], ["O", 0.2837, 0.725, 0.8387], ["O", 0.9892, 0.198, 0.5942], ["O", 0.5407, 0.3208, 0.7592], ["Mg", 0.0686, 0.9588, 0.8009], ["O", 0.6026, 0.2138, 0.4673], ["O", 0.9976, 0.6587, 0.5406], ["Mg", 0.1318, 0.7055, 0.941], ["Mg", 0.4894, 0.0963, 0.4433], ["O", 0.2615, 0.4843, 0.9165], ["Mg", 0.3361, 0.8298, 0.0956], ["Mg", 0.0642, 0.0189, 0.598], ["Mg", 0.9084, 0.3196, 0.7211], ["Mg", 0.131, 0.7507, 0.495], ["Mg", 0.7114, 0.4745, 0.2614], ["O", 0.1009, 0.0549, 0.9436], ["O", 0.5884, 0.3701, 0.2521], ["Mg", 0.1627, 0.9881, 0.087], ["O", 0.4847, 0.6827, 0.3862], ["Mg", 0.4079, 0.2385, 0.7371], ["Mg", 0.7363, 0.1946, 0.3697], ["Mg", 0.1311, 0.2502, 0.6602], ["Mg", 0.5087, 0.4637, 0.1387], ["O", 0.2397, 0.1096, 0.1969], ["Mg", 0.5449, 0.3662, 0.4191], ["Mg", 0.9437, 0.993, 0.9917], ["O", 0.7242, 0.1233, 0.2057], ["O", 0.2327, 0.6006, 0.3928], ["O", 0.1311, 0.4056, 0.544], ["Mg", 0.4004, 0.094, 0.087], ["O", 0.3676, 0.5223, 0.6348], ["O", 0.0068, 0.8282, 0.906], ["Mg", 0.3661, 0.6301, 0.4943], ["O", 0.1787, 0.7868, 0.0947], ["O", 0.2058, 0.3806, 0.2529], ["O", 0.0684, 0.7797, 0.3263], ["O", 0.7791, 0.6347, 0.9573], ["Mg", 0.0231, 0.8001, 0.1605], ["Mg", 0.1027, 0.4751, 0.1437], ["Mg", 0.8032, 0.3195, 0.0231], ["Mg", 0.8546, 0.7776, 0.9637], ["O", 0.5616, 0.0467, 0.0559], ["Mg", 0.3737, 0.5898, 0.9871], ["Mg", 0.2657, 0.8268, 0.6892], ["Mg", 0.7266, 0.7177, 0.2144], ["Mg", 0.0946, 0.4594, 0.8934], ["O", 0.8324, 0.7493, 0.7439], ["O", 0.6563, 0.2576, 0.9828], ["O", 0.0895, 0.0192, 0.4262], ["O", 0.1736, 0.069, 0.7128], ["O", 0.3582, 0.2036, 0.8977], ["O", 0.3837, 0.3724, 0.3986], ["Mg", 0.2706, 0.0603, 0.8617], ["Mg", 0.2255, 0.7229, 0.2653], ["Mg", 0.69, 0.3321, 0.8196], ["O", 0.6227, 0.5878, 0.1541], ["Mg", 0.9599, 0.9318, 0.3694], ["O", 0.8554, 0.0817, 0.4236], ["O", 0.119, 0.3239, 0.0395], ["Mg", 0.4997, 0.3039, 0.9422], ["O", 0.4798, 0.1079, 0.6408], ["Mg", 0.9276, 0.675, 0.3494], ["O", 0.3451, 0.0231, 0.4571], ["Mg", 0.1319, 0.242, 0.1906], ["Mg", 0.6601, 0.7269, 0.741], ["Mg", 0.835, 0.7137, 0.5639], ["O", 0.0531, 0.3212, 0.8017], ["Mg", 0.3224, 0.488, 0.2918], ["Mg", 0.4202, 0.8576, 0.419], ["O", 0.3688, 0.941, 0.7459], ["O", 0.4137, 0.2957, 0.1062], ["Mg", 0.2608, 0.5691, 0.7646], ["O", 0.6675, 0.755, 0.5757], ["O", 0.6132, 0.8324, 0.1705], ["O", 0.8289, 0.3892, 0.872], ["O", 0.0452, 0.5759, 0.0215], ["O", 0.5784, 0.854, 0.8315], ["O", 0.9296, 0.0082, 0.7227], ["O", 0.4718, 0.127, 0.2649], ["O", 0.7844, 0.9401, 0.9524], ["Mg", 0.9934, 0.1701, 0.4261], ["O", 0.3228, 0.9657, 0.9996], ["Mg", 0.5377, 0.9643, 0.7067], ["Mg", 0.8059, 0.5483, 0.804], ["Mg", 0.3192, 0.0685, 0.6179], ["Mg", 0.8859, 0.5702, 0.0725], ["O", 0.638, 0.5659, 0.7854], ["O", 0.993, 0.9737, 0.1611], ["O", 0.0072, 0.5216, 0.2858], ["O", 0.3322, 0.8504, 0.2654], ["O", 0.6056, 0.4816, 0.5312], ["Mg", 0.3506, 0.2509, 0.2717], ["Mg", 0.6186, 0.5948, 0.9717], ["O", 0.298, 0.7835, 0.5284], ["Mg", 0.5927, 0.9919, 0.2384], ["O", 0.8886, 0.1629, 0.0205], ["O", 0.7605, 0.2616, 0.6663], ["Mg", 0.0331, 0.2185, 0.9377], ["O", 0.8796, 0.7324, 0.1488], ["O", 0.2908, 0.2491, 0.633], ["O", 0.4619, 0.7408, 0.0122], ["Mg", 0.601, 0.8811, 0.0051], ["Mg", 0.0014, 0.7399, 0.7284], ["Mg", 0.8941, 0.1202, 0.1947], ["O", 0.3676, 0.587, 0.1675], ["Mg", 0.7956, 0.93, 0.7707], ["O", 0.8364, 0.4289, 0.1445], ["O", 0.0914, 0.5915, 0.7714], ["Mg", 0.9138, 0.3878, 0.2855], ["O", 0.5035, 0.4764, 0.9689], ["Mg", 0.62, 0.1844, 0.6323], ["Mg", 0.0261, 0.5153, 0.6286], ["Mg", 0.2391, 0.0015, 0.34], ["Mg", 0.1209, 0.4805, 0.3946], ["Mg", 0.4987, 0.7056, 0.2088], ["Mg", 0.6249, 0.639, 0.4597], ["O", 0.5721, 0.9432, 0.4072], ["Mg", 0.2961, 0.3888, 0.5474], ["Mg", 0.8432, 0.1077, 0.6091], ["Mg", 0.528, 0.4846, 0.6888], ["O", 0.1048, 0.8474, 0.6589], ["O", 0.8697, 0.4798, 0.6492], ["Mg", 0.4105, 0.8345, 0.8737], ["Mg", 0.5763, 0.22, 0.1672], ["O", 0.9912, 0.2332, 0.2697], ["O", 0.8516, 0.8279, 0.436], ["O", 0.7004, 0.0114, 0.6501], ["Mg", 0.7055, 0.9061, 0.493], ["O", 0.762, 0.6175, 0.3535], ["Mg", 0.7588, 0.4055, 0.5487]]}, "run_times": ["r²SCAN and HSE06 on the channel's crystal in our DFT code (4 atoms): 11 s on 16 vCPUs (Intel Xeon).", "melt, quench and vibrations of the glass with PET-MAD, 6 runs (132 atoms): 2,167 to 2,276 s each on 4 vCPUs (AMD EPYC).", "r²SCAN relaxation of the glass in our DFT code, 6 runs (132 atoms): 111 to 925 s each on 16 vCPUs (AMD EPYC, Intel Xeon).", "levels of the glass in our DFT code, once with HSE06 and twice with dielectric-dependent PBE0, 6 runs (132 atoms): 323 to 548 s each on 16 vCPUs (AMD EPYC).", "melt and quench of the insulator on the channel with PET-MAD, 10 runs (315 atoms): 756 to 2,116 s each on 16 vCPUs (AMD EPYC, Intel Xeon).", "r²SCAN relaxation of the stack in our DFT code, 10 runs (405 atoms): 213 to 817 s each on 16 vCPUs (AMD EPYC, Intel Xeon)."]}